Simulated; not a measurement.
{"formula": "BaSnF6", "space_group": "R-3m", "property": "lattice thermal conductivity", "of": {"temperature_K": 300}, "method": {"name": "harmonic phonons by finite displacements in r²SCAN", "program": "Our DFT code for the forces and phonopy 4.13 for the interpolation, with our own scripts for the force constants and sums", "known_error": "In our tests of r²SCAN, 11 of 136 crystals with a measured structure had an imaginary mode, and in 7 crystals whose lowest mode was at 20i to 73i cm⁻¹, VASP's lay within 9 cm⁻¹ of it."}, "notes": ["The values leave out spin–orbit coupling.", "The remaining notes are on the crystal's structure and ground state.", "The gap of a halide in r²SCAN is typically 25 to 35% too narrow, by our tests."], "caution": "Some of these results are doubtful; see the notes after them.", "values": {"conductivity_W_per_m_K": null}, "structure": {"cell": {"a": 7.518, "c": 7.418}, "sites": [["Ba", "3a", 0, 0, 0], ["Sn", "3b", 0, 0, 0.5], ["F", "18h", 0.119, 0.881, 0.6644]], "relaxed_in": "r²SCAN", "starting_structure": "a calculated one from the Alexandria database"}, "ground_state": {"method": "r²SCAN", "program": "our DFT code", "energy_above_hull_meV_per_atom": 6, "magnetic_order": "none"}, "notes_on_the_results": {"notes": ["No conductivity was calculated, since the Boltzmann equation needs every phonon to be real.", "There are imaginary modes at 1 of the 6 wavevectors that were calculated. The lowest calculated mode is 53i cm⁻¹ at Γ. It has 100% of its kinetic energy on F, and moves the atoms mostly perpendicular to c. F moves furthest. So the crystal would distort at 0 K, unless zero-point motion prevents it. Heat can make such a structure stable, which harmonic phonons can't show.", "The remaining notes are on the crystal's structure and ground state.", "The crystal lies 6 meV per atom above another structure of this formula, one from the Materials Project in space group R-3."]}, "run_times": {"this_property": ["Our DFT code, r²SCAN single point, 28 runs: from 10 s (8 atoms, 128 k-points) to 36 s (16 atoms, 64 k-points) on 4 vCPUs (Intel Xeon), summing to 10 min.", "Our DFT code, r²SCAN single point, 11 runs (32 atoms, 32 k-points): 11 to 19 s each on 16 vCPUs, summing to 2.7 min.", "Our DFT code, r²SCAN DFPT permittivity and Born charges with their ground state (8 atoms, 108 k-points, further k-points of its own for the field's response): 10 s on 4 vCPUs (Intel Xeon).", "phonopy, phonon spectrum and thermal properties from given force constants (8 atoms): 1 s on 4 vCPUs (AMD EPYC).", "phonopy, phonon density of states from given force constants (8 atoms): 1 s on 4 vCPUs (AMD EPYC).", "Together these used 86 vCPU-minutes."]}}